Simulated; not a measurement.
{"formula": "Ca3Mn2O8", "space_group": "R-3m", "property": "effective masses", "method": {"name": "r²SCAN+U without spin–orbit coupling or phonons, as the bare bands' conductivity masses, averaged over each edge's carriers at 300 K", "program": "The DFT code and BoltzTraP2 26.3.1"}, "notes": ["A carrier's mass is the harmonic mean over directions.", "The distance to the next band is the least at one k-point, among the states within 0.1 eV of the edge.", "The masses are averaged over magnetic domains.", "The moments are held in their order, which a real crystal may have lost at 300 K. Another order, even of nearly the same energy, can halve or double a heavy mass.", "Values are capped at 50 mₑ. A heavier mass is only rough, and the interpolation's noise can make it far too light.", "These masses can depend strongly on the U, and with the same U two codes differed by a quarter in one of our tests. Real carriers in such a crystal may hop as small polarons, which are left out.", "The remaining notes are on the crystal's structure and ground state.", "In our tests on oxides, the gap in r²SCAN with a U missed measured ones by 0.5 eV on average, and was about as often too wide as too narrow.", "r²SCAN+U can choose the wrong magnetic order, or give one to a crystal that really has none."], "caution": "Some of these results are doubtful; see the notes after them.", "structure": {"cell": {"a": 5.417, "c": 18.998}, "sites": [["Ca", "3a", 0, 0, 0], ["Ca", "6c", 0, 0, 0.2001], ["Mn", "6c", 0, 0, 0.4047], ["O", "6c", 0, 0, 0.3173], ["O", "18h", 0.1635, 0.8365, 0.1011]], "relaxed_in": "r²SCAN+U (U = 1.7 eV on Mn)", "starting_structure": "a guess, made by putting other elements into another crystal's structure, and relaxing or resizing it with learned potentials"}, "values": {"electron_mass_mₑ": 3.2, "electron_masses_by_direction_mₑ": {"in the ab plane": 2.3, "along c": 18}, "electron_density_of_states_mass_mₑ": 7.4, "effective_density_of_conduction_states_at_300_K_per_cm3": 5.1e+20, "distance_to_the_next_conduction_band_of_its_spin_eV": 0.01, "hole_mass_mₑ": 4.9, "hole_masses_by_direction_mₑ": {"in the ab plane": 3.3, "along c": "over 50"}, "hole_density_of_states_mass_mₑ": 7.7, "effective_density_of_valence_states_at_300_K_per_cm3": 5.3e+20, "distance_to_the_next_valence_band_of_its_spin_eV": 0.01}, "ground_state": {"method": "r²SCAN+U", "program": "dft", "energy_above_hull_meV_per_atom": 102, "magnetic_order": "antiferromagnetic"}, "notes_on_the_results": {"notes": ["Holes: 3.29 mₑ in the ab plane and 180 along c, with a harmonic mean of 4.88. Their density-of-states mass, with all bands and valleys, is 7.66 mₑ. At the edge's own wavevector, the next band of its spin lies 0.14 eV lower. Among the states within 0.1 eV of the edge, that vertical distance falls to about 0.01 eV.", "The magnetic cell is twice as large as the crystal's primitive cell. That folds the bands, so the next band can be the same one, brought from another wavevector."], "on_the_method": {"known_error": "We have no test on magnets or on bands as narrow as its electrons' and holes', whose masses depend strongly on the functional and the U, and whose real carriers often hop as small polarons."}}, "run_times": {"this_property": ["r²SCAN+U single point with band energies, 6 runs (26 atoms, 144 k-points, spin-polarised): from 21 s (bands at 1 k-point) to 98 s (bands at 320 k-points) on 16 vCPUs (AMD EPYC), summing to 7.0 min.", "BoltzTraP2, band interpolation and Boltzmann transport (26 atoms, 20 bands, 543 irreducible k-points): 9 s on 4 vCPUs (Intel Xeon).", "Together these used 1.9 vCPU-hours."]}}